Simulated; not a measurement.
{"series": "One N atom in each repeat of the asymmetric 52.2° boundary (3 -4 0)/(2 -11 10) (Σ75) of Mo (bcc)", "what_changes": "its site, of which the three lowest are chosen and the rest sampled", "about": "These values are gathered from the members' own records, and the series may have further members that aren't given here. A pair of members is compared in the methods that have both. The methods disagree on it if two put it in opposite orders, each by more than any stated margin, and it's otherwise too close to tell if one is within that margin. Signs are counted likewise. A percentage is null where the mean size is within the margin. Agreement between methods doesn't show that they're right.", "quantities": [{"quantity": "the added specific resistance at 300 K, in fΩ m²", "methods_and_checks": ["Plane-wave DFT, of one flat boundary in a small repeat, which r²SCAN relaxed from learned potentials' proposals. Clean, it has about 0.94 fΩ m² in r²SCAN. A resistance is from the Landauer transmission, and leaves out the perfect crystals' ballistic one. We found no usable measurement of what a known amount of an impurity adds to a boundary's resistance. On elemental metals' clean boundaries this method missed its lab check, as in earlier studies, since real polycrystals resisted up to several times as much. These energies haven't been compared with measurements."], "members": [{"member": "number 1 of a learned potential's 147 sites", "r²SCAN": 0.024, "PBEsol": 0.023, "LAK": 0.024}, {"member": "number 2 of a learned potential's 147 sites", "r²SCAN": 0.024, "PBEsol": 0.02, "LAK": 0.025}, {"member": "number 3 of a learned potential's 147 sites", "r²SCAN": 0.014, "PBEsol": 0.012, "LAK": 0.015}, {"member": "number 18 of a learned potential's 147 sites", "r²SCAN": 0.035, "PBEsol": 0.034, "LAK": 0.037}, {"member": "number 47 of a learned potential's 147 sites", "r²SCAN": 0.059, "PBEsol": 0.052, "LAK": 0.061}, {"member": "number 76 of a learned potential's 147 sites", "r²SCAN": 0.019, "PBEsol": 0.018, "LAK": 0.019}, {"member": "number 104 of a learned potential's 147 sites", "r²SCAN": 0.068, "PBEsol": 0.054, "LAK": 0.079}, {"member": "number 133 of a learned potential's 147 sites", "r²SCAN": 0.013, "PBEsol": 0.011, "LAK": 0.013}], "agreement": {"margin": 0.01, "all methods": {"on_each_member's_sign": {"agree": 8, "disagree": 0}, "on_each_pair's_order": {"agree": 18, "disagree": 0, "too_close_to_tell": 10}}, "PBEsol against r²SCAN": {"on_each_member's_sign": {"agree": 8, "disagree": 0}, "on_each_pair's_order": {"agree": 18, "disagree": 0, "too_close_to_tell": 10}, "mean_difference": -0.004, "mean_absolute_difference_as_percent_of_the_mean_size": 12.5, "mean_absolute_difference_in_changes_between_members_as_percent_of_their_mean_size": 19.8}, "LAK against r²SCAN": {"on_each_member's_sign": {"agree": 8, "disagree": 0}, "on_each_pair's_order": {"agree": 19, "disagree": 0, "too_close_to_tell": 9}, "mean_difference": 0.00212, "mean_absolute_difference_as_percent_of_the_mean_size": 6.6, "mean_absolute_difference_in_changes_between_members_as_percent_of_their_mean_size": 14.1}}}, {"quantity": "the segregation energy from the bulk, in eV for each guest, which favours the boundary if negative", "methods_and_checks": ["Plane-wave DFT, of one flat boundary in a small repeat, which r²SCAN relaxed from learned potentials' proposals. Clean, it has about 0.94 fΩ m² in r²SCAN. A resistance is from the Landauer transmission, and leaves out the perfect crystals' ballistic one. We found no usable measurement of what a known amount of an impurity adds to a boundary's resistance. On elemental metals' clean boundaries this method missed its lab check, as in earlier studies, since real polycrystals resisted up to several times as much. These energies haven't been compared with measurements."], "members": [{"member": "number 1 of a learned potential's 147 sites", "r²SCAN": -2.12, "PBEsol": -2.12, "RPBE": -1.94}, {"member": "number 2 of a learned potential's 147 sites", "r²SCAN": -2.04, "PBEsol": -2.01, "RPBE": -1.88}, {"member": "number 3 of a learned potential's 147 sites", "r²SCAN": -1.98, "PBEsol": -1.98, "RPBE": -1.8}, {"member": "number 18 of a learned potential's 147 sites", "r²SCAN": -1.53, "PBEsol": -1.49, "RPBE": -1.42}, {"member": "number 47 of a learned potential's 147 sites", "r²SCAN": -1.37, "PBEsol": -1.42, "RPBE": -1.34}, {"member": "number 76 of a learned potential's 147 sites", "r²SCAN": -0.96, "PBEsol": -0.93, "RPBE": -0.89}, {"member": "number 104 of a learned potential's 147 sites", "r²SCAN": -0.66, "PBEsol": -0.65, "RPBE": -0.61}, {"member": "number 133 of a learned potential's 147 sites", "r²SCAN": -0.04, "PBEsol": -0.05, "RPBE": -0.06}], "agreement": {"margin": 0.1, "all methods": {"on_each_member's_sign": {"agree": 7, "disagree": 0, "too_close_to_tell": 1}, "on_each_pair's_order": {"agree": 25, "disagree": 0, "too_close_to_tell": 3}}, "PBEsol against r²SCAN": {"on_each_member's_sign": {"agree": 7, "disagree": 0, "too_close_to_tell": 1}, "on_each_pair's_order": {"agree": 25, "disagree": 0, "too_close_to_tell": 3}, "mean_difference": 0.00625, "mean_absolute_difference_as_percent_of_the_mean_size": 1.6, "mean_absolute_difference_in_changes_between_members_as_percent_of_their_mean_size": 3.8}, "RPBE against r²SCAN": {"on_each_member's_sign": {"agree": 7, "disagree": 0, "too_close_to_tell": 1}, "on_each_pair's_order": {"agree": 25, "disagree": 0, "too_close_to_tell": 3}, "mean_difference": 0.095, "mean_absolute_difference_as_percent_of_the_mean_size": 7.5, "mean_absolute_difference_in_changes_between_members_as_percent_of_their_mean_size": 10.2}}}]}